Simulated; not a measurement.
{"formula": "K2PbHgF8", "space_group": "P2/m", "property": "band gap", "method": {"name": "HSE06, without phonons or spin–orbit coupling, but for the values that name the coupling", "program": "dft"}, "notes": ["The change that spin–orbit coupling makes to the gap is from HSE06 made self-consistent with it.", "Coordinates of k are in the reciprocal axes of the conventional cell."], "structure": {"cell": {"a": 4.442, "b": 7.923, "c": 5.946, "beta": 97.37}, "sites": [["K", "2i", 0, 0.2437, 0], ["Pb", "1g", 0.5, 0, 0.5], ["Hg", "1h", 0.5, 0.5, 0.5], ["F", "2m", 0.0841, 0, 0.298], ["F", "2n", 0.1224, 0.5, 0.2762], ["F", "4o", 0.4242, 0.2018, 0.7166]], "relaxed_in": "r²SCAN", "starting_structure": "a calculated one from the Alexandria database"}, "values": {"band_gap_eV": 4.46, "gap_type": "indirect", "valence_top_at": "zone-boundary point k = (0, 0.5, 0.5)", "conduction_bottom_at": "Γ", "least_direct_gap_eV": 4.64, "least_direct_gap_at": "Γ", "band_gap_with_spin_orbit_eV": 4.39, "least_direct_gap_with_spin_orbit_eV": 4.55}, "ground_state": {"method": "r²SCAN", "program": "dft", "energy_above_hull_meV_per_atom": 23, "band_gap_eV": 3.27, "band_gap_with_spin_orbit_eV": 3.19, "magnetic_order": "none"}, "notes_on_the_results": {"on_the_method": {"known_error": "In our tests on ten ionic halides to which it gave 4 to 6 eV, HSE06 was 1.1 to 2.6 eV narrower than the measured band gap."}}, "run_times": {"this_property": ["HSE06 single point with band energies, 2 runs (12 atoms): 7 s (24 k-points, bands at 1 k-point) and 16 s (45 k-points, bands at 8 k-points) on 16 vCPUs (Intel Xeon).", "HSE06+SOC single point with band energies (12 atoms, 24 k-points, bands at 1 k-point): 58 s on 16 vCPUs (Intel Xeon).", "Together these used 22 vCPU-minutes."]}}